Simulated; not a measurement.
{"formula": "Cs2HgOsF6", "space_group": "C2/m", "property": "refractive index and optical absorption", "method": {"name": "r²SCAN by independent particles, moved to HSE06's gap, without excitons, local fields, phonons or spin–orbit coupling", "program": "dft", "known_error": "We have no test on magnets, and in our tests on 54 other crystals with direct gaps over 1.2 eV, it missed the refractive index measured below the gap by 3% on average."}, "notes": ["Spin–orbit coupling, which is left out, may change the gap and this spectrum.", "The onsets share the error of HSE06's gap. In our one test on a magnet of a 4d or 5d metal HSE06's gap was about 2 eV wider than the measured one, and in 44 magnetic insulators of 3d metals it missed by 0.7 eV on average.", "Coordinates of k are in the reciprocal axes of the conventional cell.", "The remaining notes are on the crystal's structure and ground state.", "The magnetic orders were compared without spin–orbit coupling, which is strong on Os, and can change which is lowest.", "r²SCAN can choose the wrong magnetic order, or give one to a crystal that really has none."], "caution": "Some of these results are doubtful; see the notes after them.", "values": {"refractive_index_at_long_wavelengths": 1.62, "electronic_permittivity": 2.61, "refractive_index_at_589_nm": 1.64, "refractive_index_at_589_nm_by_polarisation": {"at 46° from c": 1.63, "at 16° from a": 1.64, "along b": 1.65}, "birefringence_at_long_wavelengths": 0.01, "birefringence_at_589_nm": 0.013, "abbe_number": null, "onset_of_direct_absorption_at_1_per_μm_eV": 4.36, "onset_above_band_gap_eV": 2.06, "onset_of_direct_absorption_at_10_per_μm_eV": 4.44, "direct_absorption_at_589_nm_per_μm": 0, "efficiency_of_an_ideal_solar_cell_0.5_μm_thick_by_direct_absorption_percent": 1.3}, "structure": {"cell": {"a": 11.155, "b": 6.547, "c": 7.254, "beta": 119.58}, "sites": [["Cs", "4i", 0.2397, 0, 0.7439], ["Hg", "2a", 0, 0, 0], ["Os", "2d", 0, 0.5, 0.5], ["F", "4i", 0.333, 0, 0.2301], ["F", "8j", 0.0689, 0.283, 0.3885]], "relaxed_in": "r²SCAN", "starting_structure": "a calculated one from the Alexandria database"}, "ground_state": {"method": "r²SCAN", "program": "dft", "energy_above_hull_meV_per_atom": 66, "magnetic_order": "ferromagnetic", "kind_of_order_is_decided_in_this_method": false}, "notes_on_the_results": {"notes": ["Every transition is moved up by 1.55 eV, which makes the least direct gap 2.31 eV, as in HSE06. That is also its band gap, to within 0.02 eV.", "The transition across r²SCAN's least direct gap, at the zone-boundary point k = (0.5, 0.5, 0), is forbidden or nearly so: its Kane energy 2|p|²/m is under 0.01 eV. No transition at that point up to 3.0 eV higher has a mean Kane energy of 1 eV.", "Direct absorption that is under 1 per μm, but can still matter in a thick piece, begins at the least direct gap of 2.31 eV.", "The polarisations' onsets lie close together: their spread, from where one reaches 1 per μm to where all do, is 0.03 eV.", "Up to 9 eV, the mean ε₂, smoothed by 0.1 eV, has peaks of 0.52 at 4.5 eV, 4.1 at 7.1 eV, 3.2 at 7.5 eV and 1.1 at 8.5 eV.", "The mean index rises by 0.0087 from 656 to 486 nm, for an Abbe number of 73.5, which doesn't count, since the crystal absorbs at or near those wavelengths.", "Sunlight (AM1.5G) offers 8.9 mA/cm² above the band gap of 2.30 eV, of which a film 500 nm thick on a mirror, with no reflection at its front, absorbs 0.7. With only the radiative loss of a perfect absorber with that gap, a film's efficiency would be 1.3%. That is as uncertain as the absorption near the edge.", "The shift exceeds the gap that it corrects, so the strength of the absorption near the edge is uncertain. Where that absorption is strong, the index is uncertain too, even at long wavelengths. In a magnet one shift for all transitions is crude, and those within an ion's own shell, which colour many such crystals, are missing. If p, d or f levels of Hg and Os form a band edge, spin–orbit coupling mixes them, which can brighten a weak or forbidden transition, though not one that parity forbids.", "The remaining notes are on the crystal's structure and ground state.", "The crystal's relaxation began in space group Fm-3m with 10 atoms in the primitive cell, and didn't keep that symmetry.", "The magnetic order is undecided, since the lowest states are too close to rank with confidence.", "Without a U, the gap in r²SCAN of a compound with moments on an open d shell can be several times too narrow."]}, "run_times": {"this_property": ["HSE06 single point with band energies (10 atoms, 36 k-points, bands at 6 k-points, spin-polarised): 33 s on 16 vCPUs (Intel Xeon).", "r²SCAN single point with independent-particle optics (10 atoms, 160 k-points, 80-point k-mesh for the optics, 98 bands, k·p interpolation between the k-points, spin-polarised): 44 s on 16 vCPUs (Intel Xeon).", "r²SCAN single point with independent-particle optics (10 atoms, 160 k-points, 1 k-point for the optics, 21 empty bands, spin-polarised): 28 s on 16 vCPUs (Intel Xeon).", "Together these used 28 vCPU-minutes."]}}